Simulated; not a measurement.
{"formula": "MgO", "space_group": "Pm-3m", "property": "dielectric response", "method": {"name": "r²SCAN perturbation theory, at 0 K", "program": "dft", "known_error": "In our tests against measurements, in r²SCAN, electronic permittivities of main-group and closed-shell compounds were typically 4% too high (65 crystals), and static ones over 40 were from 6 to 130% too high, the largest worst (8, mostly measured at room temperature)."}, "notes": ["The indices and the reflectance, at normal incidence, hold well below the gap and above the vibrations, and the polarisability is by Clausius and Mossotti's relation.", "The listed frequencies are harmonic, at Γ and transverse, with each degenerate set given once. Stability away from Γ wasn't calculated.", "The remaining notes are on the crystal's structure and ground state.", "The gap in r²SCAN is typically 20 to 30% too narrow, by our tests."], "values": {"static_permittivity": 92.6, "electronic_permittivity": 3.4, "ionic_permittivity": 89.2, "refractive_index": 1.84, "principal_refractive_indices": [1.843, 1.843, 1.843], "birefringence": 0.0, "reflectance_below_the_gap": 0.088, "electronic_polarisability_Å3_per_formula_unit": 1.91, "static_permittivity_tensor": [[92.6, 0, 0], [0, 92.6, 0], [0, 0, 92.6]], "electronic_permittivity_tensor": [[3.4, 0, 0], [0, 3.4, 0], [0, 0, 3.4]], "born_charges_e": [{"site": "Mg", "mean": 2.14}, {"site": "O", "mean": -2.14}], "infrared_active_frequencies_cm-1": [120], "permittivity_that_each_adds": [89.2], "other_optical_frequencies_cm-1": [], "highest_polar_longitudinal_frequency_cm-1": 628}, "measured": ["Measured on MgO (Fm-3m): electronic permittivity 3 (square of refractive index).", "Measured on MgO (Fm-3m): electronic permittivity 2.95 (square of refractive index).", "Measured on MgO (rocksalt, Fm-3m): highest zone-centre phonon 396.5 cm⁻¹ (single crystal, 295 K, infrared reflectance).", "Measured on MgO (rocksalt, Fm-3m): highest zone-centre phonon 396 cm⁻¹ (single crystal, 300 K, infrared spectroscopic ellipsometry).", "Measured on MgO (Fm-3m): refractive index 1.736 (visible spectrum).", "Measured on MgO (Fm-3m): refractive index 1.71 (at about 1-5 um).", "Measured on MgO (Fm-3m): refractive index 1.7 (infrared material).", "Measured on MgO (phase not stated): static permittivity 9.65 (298 K, at 100 Hz).", "Measured on MgO (phase not stated): static permittivity 9.8 (single crystal, 80 K, at 8 GHz).", "Measured on MgO (periclase, Fm-3m): static permittivity 9.8.", "Measured on MgO (cubic, Fm-3m): zone-centre LO phonon 725 cm⁻¹.", "Measured on MgO (Fm-3m): zone-centre LO phonon 728 cm⁻¹.", "Measured on MgO (Fm-3m): zone-centre LO phonon 21.52 THz."], "structure": {"cell": {"a": 2.623}, "sites": [["Mg", "1a", 0, 0, 0], ["O", "1b", 0.5, 0.5, 0.5]], "relaxed_in": "r²SCAN", "starting_structure": "a calculated one from the Open Quantum Materials Database"}, "ground_state": {"method": "r²SCAN", "program": "dft", "energy_above_hull_meV_per_atom": 810, "magnetic_order": "none"}, "notes_on_the_results": {"notes": ["The ions' part of the static permittivity comes from the vibration at 120 cm⁻¹, whose kinetic energy is 60% O and 40% Mg.", "The structure's symmetry forbids piezoelectricity.", "The remaining notes are on the crystal's structure and ground state.", "The crystal lies 810 meV per atom above another structure of this formula, a measured one (COD 9006768) in space group Fm-3m."]}, "run_times": {"this_property": ["r²SCAN DFPT Γ-point phonons, permittivity and Born charges with their ground state (2 atoms, 500 k-points, further k-points of its own for the field's response): 6 s on 4 vCPUs (AMD EPYC)."]}}